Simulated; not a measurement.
{"formula": "Sc3IrIn2Al3", "space_group": "P-62m", "property": "Bader charges", "method": {"name": "r²SCAN, with Bader's analysis of the density", "program": "our DFT code", "known_error": "In our tests on over 100 crystals, our DFT code's and VASP's mean charges of an element differed by 0.01 e in the median, and by about 0.3 e at most, in perchlorates, where our DFT code's match a calculation with all the electrons."}, "notes": ["A Bader charge is not an oxidation state: in a salt it's usually smaller, and in an alloy it also counts how the atoms share the space.", "Our own script averages the atoms' charges, and gives any maximum of the density on a bond between two like atoms of a non-metal or metalloid to those atoms.", "Electrons between the atoms, as in an electride, count as an atom's unless the density has a maximum there.", "The values leave out spin–orbit coupling."], "values": {"mean_charges_e": {"Sc": 1.53, "Ir": -4.27, "In": -2.05, "Al": 1.26}, "mean_basin_volumes_Å3": {"Sc": 12.3, "Ir": 37.7, "In": 33.7, "Al": 11.2}}, "structure": {"cell": {"a": 6.939, "c": 4.206}, "sites": [["Sc", "3f", 0.3971, 0, 0], ["Ir", "1a", 0, 0, 0], ["In", "2d", "1/3", "2/3", 0.5], ["Al", "3g", 0.7741, 0, 0.5]], "relaxed_in": "r²SCAN", "starting_structure": "a calculated one from the Alexandria database"}, "ground_state": {"method": "r²SCAN", "program": "our DFT code", "energy_above_hull_meV_per_atom": 31, "magnetic_order": "none"}, "run_times": {"this_property": ["Our DFT code, r²SCAN single point with Bader charges (9 atoms, 588 k-points): 27 s on 4 vCPUs (AMD EPYC)."]}}